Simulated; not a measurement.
{"formula": "CaCuGe3", "space_group": "P2/m", "property": "Bader charges", "method": {"name": "r²SCAN, with Bader's analysis of the density", "program": "our DFT code", "known_error": "In our tests on over 100 crystals, our DFT code's and VASP's mean charges of an element differed by 0.01 e in the median, and by about 0.3 e at most, in perchlorates, where our DFT code's match a calculation with all the electrons."}, "notes": ["Sites are numbered by element in the order of the structure's list, and are given only where an element's atoms differ by 0.05 e or more.", "A Bader charge is not an oxidation state: in a salt it's usually smaller, and in an alloy it also counts how the atoms share the space.", "Our own script averages the atoms' charges, and gives any maximum of the density on a bond between two like atoms of a non-metal or metalloid to those atoms.", "Electrons between the atoms, as in an electride, count as an atom's unless the density has a maximum there."], "values": {"mean_charges_e": {"Ca": 1.39, "Cu": -0.27, "Ge": -0.38}, "charges_of_unlike_sites_e": {"Ge1": -0.2, "Ge2": -0.15, "Ge3": -0.78}, "mean_basin_volumes_Å3": {"Ca": 13.8, "Cu": 15.6, "Ge": 22.2}}, "structure": {"cell": {"a": 4.21, "b": 4.181, "c": 11.128, "beta": 100.97}, "sites": [["Ca", "2m", 0.1704, 0, 0.3364], ["Cu", "2n", 0.4252, 0.5, 0.7783], ["Ge", "2m", 0.3757, 0, 0.8905], ["Ge", "2n", 0.0337, 0.5, 0.1125], ["Ge", "2n", 0.2823, 0.5, 0.5623]], "relaxed_in": "r²SCAN", "starting_structure": "a calculated one from the Alexandria database"}, "ground_state": {"method": "r²SCAN", "program": "our DFT code", "energy_above_hull_meV_per_atom": 61, "magnetic_order": "none"}, "run_times": {"this_property": ["Our DFT code, r²SCAN single point with Bader charges (10 atoms, 480 k-points): 17 s on 16 vCPUs (AMD EPYC)."]}}